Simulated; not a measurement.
{"formula": "SrWF6", "space_group": "P-1", "property": "quasiparticle band gap", "method": {"name": "G₀W₀ from r²SCAN, without phonons or spin–orbit coupling", "program": "VASP 6.6.1", "known_error": "We have no test on such magnets, and in our tests on 16 magnetic insulators of 3d metals, G₀W₀ from r²SCAN missed the measured gap, mostly an optical one, by 0.35 eV on average and by 1.1 at worst, and was usually too narrow."}, "notes": ["The d orbitals of W are filled as in the ground state, but neither r²SCAN nor G₀W₀ has a U.", "Whether the gap is direct is judged in the zone of the magnetic cell, which is twice as large as the crystal's primitive cell and folds its bands.", "Spin–orbit coupling on W could move the gap by tenths of an eV or more, either way.", "Excitations within a partly filled d shell can absorb light far below this gap.", "VASP gives the quasiparticle levels, in the ground state's magnetic order, and our own scripts extrapolate them in k-points and basis and interpolate them between k-points.", "The remaining notes are on the crystal's structure and ground state.", "The gap in r²SCAN+U may be too narrow, but a U on Mo or W can also open a gap in a crystal that is really a metal.", "The magnetic orders were compared without spin–orbit coupling, which is strong on W, and can change which is lowest.", "r²SCAN+U can choose the wrong magnetic order, or give one to a crystal that really has none."], "caution": "Some of these results are doubtful; see the notes after them.", "values": {"band_gap_eV": 4.29, "gap_type": "indirect, but nearly direct", "least_direct_gap_eV": 4.34, "numerical_error_eV": 0.17, "band_gap_with_spin_orbit_eV": null, "band_gap_in_r²SCAN_eV": 0.88, "quasiparticle_weight_at_valence_top": 0.81, "quasiparticle_weight_at_conduction_bottom": 0.81}, "structure": {"cell": {"a": 4.486, "b": 5.616, "c": 5.442, "alpha": 74.09, "beta": 81.01, "gamma": 71.07}, "sites": [["Sr", "1a", 0, 0, 0], ["W", "1h", 0.5, 0.5, 0.5], ["F", "2i", 0.2078, 0.7583, 0.671], ["F", "2i", 0.182, 0.5472, 0.2699], ["F", "2i", 0.4534, 0.1815, 0.7776]], "relaxed_in": "r²SCAN+U (U = 3 eV on W)", "starting_structure": "a calculated one from the Alexandria database"}, "ground_state": {"method": "r²SCAN+U", "program": "our DFT code", "energy_above_hull_meV_per_atom": 0, "band_gap_eV": 2.53, "band_gap_with_spin_orbit_eV": 2.52, "magnetic_order": "antiferromagnetic"}, "notes_on_the_results": {"notes": ["Other k-points, in another valley or along a flat band, lie so near an edge in energy that whether the gap is direct is too close to tell.", "By their charge within the atoms' spheres, the states at the top are 67% W d and 19% F p, and those at the bottom 69% W d and 16% F p. In these runs r²SCAN's own gap is 0.88 eV. The electrons' permittivity ε∞, in the RPA on r²SCAN's orbitals, is 2.2 on the finest mesh. The quasiparticles' weights Z are 0.81 at the top and 0.81 at the bottom.", "Convergence: meshes of 4 and 8 k-points, with the screening and the empty bands cut off at 100 eV, put the two edge states 4.32 eV apart. Extrapolating the mesh changes that by −0.01 eV, and extrapolating the basis by −0.02 eV. These steps are numerical, and only their sum is G₀W₀'s gap. The basis's effect was found on a coarse mesh, in the chemical cell with parallel spins, with cutoffs of up to 400 eV, and carried to these states by a fit on their orbitals. The gap's numerical error is about ±0.17 eV, mostly from the basis.", "With spin–orbit coupling and the spins along c, the gap is 4.24 eV. The shifts are those of like states in self-consistent r²SCAN+U, at the edges' k-points and others near them in energy. That run has a U of 4 eV, starts from the collinear filling of the d orbitals, and tries no other. These values with the coupling are unsure, since on W the coupling may be strong enough to reorder a shell or to bring another level to the gap, which such shifts would miss.", "The remaining notes are on the crystal's structure and ground state.", "The crystal's relaxation moved far from the starting structure."]}, "run_times": {"this_property": ["Our DFT code, r²SCAN+U single point with band energies (16 atoms, 180 k-points, bands at 1 k-point, spin-polarised): 27 s on 16 vCPUs (Intel Xeon)."]}}